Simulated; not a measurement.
{"material": "amorphous SiO₂/largely crystalline HfO₂ with an oxide layer of 50% Pb and 50% Sr", "family": "dipole layers between amorphous silica and largely crystalline hafnia", "design": {"dopant": "Sr", "codopant": "Pb", "share": 50}, "added_cations_1e14_per_cm2": {"Pb": 3.63, "Sr": 3.63}, "method": "Learned potentials made this structure. NEP89 quenched the two films, and PET-MAD relaxed them, and then, with every mass set to 25 u, melted the middle of the stack at 5000 K, held it at 3200 K for 4.5 ps, cooled it to 1400 K in 9 ps and then to 100 K, and relaxed it. r²SCAN at 500 eV (PAW, Γ point, dipole correction) then relaxed it for up to 12 steps, towards 0.12 eV/Å. Atoms tagged 0 stayed where the potentials put them, and those tagged 2 moved as one body. The undoped stacks' and crystalline oxides' values were calculated beforehand in the DFT code, with the same PAW files. A threshold shift is the vacuum step of a blank, which is the same stack with a layer of HfO₂, less this stack's.", "check_against_measurements": "This method missed its check: for six elements, differences between mean shifts were 0.32 V off, where 0.25 was allowed and predicting no change gives 0.44. That supports a large change's direction, and not its size. The other quantities are unchecked. No measured shift was compared for Pb. Measured with Sr alone, in other stacks: the most negative of five caps of unknown dose (Kirsch et al., Applied Physics Letters, 2008), whose shifts were 0.25 to 0.6 V in size (Sivasubramani et al., VLSI Symposium 2007).", "limits": "There is no silicon channel, gate metal or fixed charge, and the layer was put at the interface by hand. The potentials have no explicit long-range electrostatics. PET-MAD's energies favour large dipoles more than r²SCAN's do, so it probably exaggerates differences between layers. The slab's free faces can set its gap. The melt's height is fixed by an assumed volume for each oxide, which the added thickness mostly repeats.", "note": "This is one small glass. Its step scatters from glass to glass by 0.6 to 1.2 V, depending on the layer, so only the mean of many is a prediction. A state's shares are as the DFT code divides it among the atoms, and another division would give other shares.", "zero_of_the_shifts": "The blank only adds HfO₂ to HfO₂, which should shift nothing, yet its vacuum step lies 0.26 ± 0.05 V from that of the stack with no layer, for an unknown cause. So the zero of these shifts is unsure by about that much, and those from the blank were mostly more negative than the measured ones.", "threshold_shift_of_all_cells_V": {"mean": -1.064, "standard_error": 0.081, "cells": 126, "mean_from_the_stack_with_no_layer": -0.791}, "r2SCAN": {"vacuum_step_hafnia_less_silica_eV": -1.236, "slab_gap_eV": 2.764, "highest_filled_state_shares": {"O": 0.74, "Si": 0.02, "Hf": 0.02, "Sr": 0.02, "Pb": 0.2}, "lowest_empty_state_shares": {"O": 0.41, "Si": 0.02, "Hf": 0.06, "Sr": 0.03, "Pb": 0.48}, "threshold_shift_V": 0.22, "largest_force_left_eV_per_angstrom": 0.084, "dopants": {"Pb": {"effective_coordination_number": 3.29, "oxygen_bond_angstrom": 2.298, "share_of_its_oxygens_on_Si": 0.31, "share_of_its_oxygens_on_Hf": 0.69}, "Sr": {"effective_coordination_number": 4.76, "oxygen_bond_angstrom": 2.497, "share_of_its_oxygens_on_Si": 0.41, "share_of_its_oxygens_on_Hf": 0.59}}, "Si_O_Si_bridges": 45, "oxygens_on_one_Si": 6, "O_O_bonds": 0}, "structure_from_the_learned_potentials": {"cell_angstrom": [10.5, 10.5, 30.0], "elements": "O Si O O O Si Si Si Si O O Si O O O O Si O O O O O O Si O Si O O O O O Si O O O O Si O O Si O O Si O Si Si O O O Si Si Si Si O Si Si O Si O O O Si Si O O O O O O O O O O Hf O O O Hf Hf Hf O O O Hf O O O O Hf Hf Hf Hf O Hf Hf O O O O O Hf Hf O O O Hf Hf Hf O O O O O O O Hf O O O O O O O Hf O O Hf Hf Hf O O Hf O O O O Hf O O O O O O Hf Sr O Pb Pb O O O O O O Sr Sr O Pb Sr Pb", "tags": "1001110111111100000110001101011101111010101110000101000111010000011100012222111221212111111121221122212122212222111211122112121221112211221122121111111111111111", "positions_angstrom": [[4.818, 0.478, 11.78], [4.524, 10.298, 6.11], [1.972, 4.996, 6.656], [3.06, 10.443, 9.923], [2.132, 4.775, 11.342], [4.52, 2.063, 12.087], [3.104, 3.962, 7.226], [9.786, 7.431, 12.23], [5.495, 9.534, 11.524], [1.116, 8.728, 10.263], [8.554, 6.604, 12.972], [2.076, 9.997, 13.94], [0.738, 0.87, 10.895], [7.476, 2.861, 10.562], [4.598, 0.019, 7.748], [3.506, 0.895, 5.447], [0.924, 6.164, 7.121], [7.426, 4.479, 6.503], [9.435, 8.549, 8.82], [0.738, 6.845, 12.669], [7.032, 9.623, 12.019], [1.912, 10.171, 7.052], [0.801, 6.593, 8.691], [9.848, 1.529, 6.454], [1.284, 8.705, 14.527], [7.482, 5.501, 12.433], [3.828, 8.836, 5.886], [8.476, 1.276, 12.439], [4.62, 3.964, 6.559], [3.355, 2.315, 13.126], [4.423, 5.794, 10.837], [0.076, 7.719, 9.584], [3.237, 8.404, 8.405], [5.995, 2.477, 12.718], [5.992, 5.902, 13.017], [3.322, 6.318, 13.176], [1.729, 10.149, 10.84], [7.57, 10.186, 7.703], [8.038, 3.991, 12.882], [2.565, 8.672, 6.93], [9.498, 9.075, 12.317], [9.697, 3.078, 6.861], [7.504, 2.586, 12.157], [4.89, 8.172, 12.221], [4.667, 6.563, 12.253], [2.15, 1.126, 6.33], [9.974, 0.565, 7.768], [9.91, 5.659, 6.738], [6.497, 2.114, 7.09], [3.492, 4.516, 10.354], [7.138, 0.727, 6.52], [8.498, 10.25, 11.695], [8.919, 4.444, 7.209], [8.658, 4.427, 8.828], [4.135, 9.626, 9.033], [7.348, 4.256, 9.734], [5.407, 9.215, 9.931], [1.831, 5.628, 12.798], [6.092, 4.233, 8.706], [2.27, 9.808, 12.343], [2.488, 2.455, 7.226], [8.942, 10.105, 8.586], [6.124, 3.7, 7.162], [1.508, 7.546, 6.447], [8.492, 1.073, 5.675], [7.274, 5.445, 10.829], [8.617, 0.064, 10.118], [9.693, 6.948, 10.699], [3.309, 4.565, 8.692], [6.03, 0.002, 5.574], [0.724, 1.404, 5.597], [4.174, 3.082, 10.8], [3.615, 2.758, 22.735], [5.365, 3.875, 23.016], [0.118, 5.285, 22.534], [5.358, 5.246, 24.485], [1.899, 4.13, 20.848], [7.142, 0.328, 20.284], [7.069, 5.666, 20.542], [7.118, 1.292, 24.126], [7.116, 0.035, 22.544], [1.68, 2.948, 17.021], [1.864, 10.496, 24.498], [5.346, 3.01, 19.06], [7.113, 8.009, 22.727], [5.401, 9.445, 20.793], [1.882, 9.411, 20.871], [0.077, 9.384, 18.912], [1.878, 8.069, 19.091], [3.645, 0.321, 20.319], [0.144, 5.462, 20.43], [2.08, 2.998, 18.932], [3.604, 5.286, 22.535], [8.727, 3.156, 19.039], [8.869, 3.874, 23.019], [8.862, 5.248, 24.486], [3.739, 1.736, 18.775], [5.337, 4.167, 20.864], [8.871, 10.496, 24.496], [5.366, 10.496, 24.499], [5.363, 9.126, 23.026], [3.592, 5.571, 20.443], [3.612, 0.034, 22.542], [5.6, 3.512, 17.005], [0.118, 2.759, 22.737], [3.609, 6.537, 24.12], [1.866, 3.876, 23.023], [0.124, 0.121, 20.476], [0.117, 0.036, 22.538], [0.112, 8.01, 22.73], [5.369, 2.439, 24.546], [1.858, 7.689, 24.55], [8.847, 4.125, 20.868], [1.306, 4.65, 13.945], [5.458, 1.446, 20.527], [3.617, 1.289, 24.126], [7.106, 1.808, 18.596], [0.128, 3.991, 18.939], [3.614, 6.934, 18.84], [1.868, 2.438, 24.553], [5.363, 7.686, 24.548], [8.895, 6.652, 20.703], [7.087, 4.379, 19.012], [7.11, 6.539, 24.115], [3.653, 4.29, 18.879], [7.108, 5.285, 22.53], [5.271, 8.125, 19.129], [8.864, 9.127, 23.022], [0.118, 1.287, 24.126], [9.073, 1.403, 20.094], [3.596, 9.449, 18.886], [8.919, 8.007, 19.139], [7.12, 2.76, 22.732], [8.859, 7.688, 24.547], [7.089, 9.536, 18.739], [1.835, 6.66, 20.633], [1.861, 9.127, 23.023], [3.611, 8.009, 22.736], [5.516, 7.851, 16.988], [7.084, 7.006, 18.984], [1.862, 5.247, 24.497], [8.867, 2.439, 24.553], [8.795, 9.404, 20.84], [0.111, 6.54, 24.12], [0.366, 4.786, 16.417], [1.322, 0.886, 14.402], [0.109, 9.373, 16.284], [7.078, 9.265, 16.448], [1.658, 1.365, 20.116], [5.304, 6.736, 20.701], [8.71, 3.687, 16.987], [0.06, 6.764, 18.842], [1.642, 7.995, 17.11], [3.521, 10.035, 14.725], [0.94, 2.458, 12.589], [6.888, 5.69, 16.958], [8.712, 7.856, 17.019], [3.237, 1.825, 15.448], [3.428, 7.84, 15.606], [7.145, 2.27, 16.226]]}, "structure_after_r2SCAN": {"cell_angstrom": [10.5, 10.5, 30.0], "elements": "O Si O O O Si Si Si Si O O Si O O O O Si O O O O O O Si O Si O O O O O Si O O O O Si O O Si O O Si O Si Si O O O Si Si Si Si O Si Si O Si O O O Si Si O O O O O O O O O O Hf O O O Hf Hf Hf O O O Hf O O O O Hf Hf Hf Hf O Hf Hf O O O O O Hf Hf O O O Hf Hf Hf O O O O O O O Hf O O O O O O O Hf O O Hf Hf Hf O O Hf O O O O Hf O O O O O O Hf Sr O Pb Pb O O O O O O Sr Sr O Pb Sr Pb", "tags": "1001110111111100000110001101011101111010101110000101000111010000011100012222111221212111111121221122212122212222111211122112121221112211221122121111111111111111", "positions_angstrom": [[4.875, 0.445, 11.758], [4.524, 10.298, 6.11], [1.972, 4.996, 6.656], [3.053, 10.476, 9.876], [2.183, 4.723, 11.305], [4.562, 2.026, 12.065], [3.104, 3.962, 7.226], [9.814, 7.392, 12.202], [5.529, 9.487, 11.512], [1.121, 8.724, 10.24], [8.591, 6.567, 12.964], [2.247, 9.806, 13.86], [0.757, 0.818, 10.988], [7.486, 2.841, 10.549], [4.598, 0.019, 7.748], [3.506, 0.895, 5.447], [0.924, 6.164, 7.121], [7.426, 4.479, 6.503], [9.435, 8.549, 8.82], [0.764, 6.761, 12.554], [7.072, 9.568, 11.984], [1.912, 10.171, 7.052], [0.801, 6.593, 8.691], [9.848, 1.529, 6.454], [1.439, 8.486, 14.346], [7.518, 5.466, 12.426], [3.828, 8.836, 5.886], [8.49, 1.241, 12.438], [4.62, 3.964, 6.559], [3.412, 2.261, 13.122], [4.488, 5.737, 10.808], [0.074, 7.72, 9.575], [3.237, 8.404, 8.405], [6.03, 2.452, 12.71], [6.028, 5.847, 13.022], [3.363, 6.241, 13.127], [1.764, 10.121, 10.831], [7.57, 10.186, 7.703], [8.069, 3.958, 12.874], [2.565, 8.672, 6.93], [9.53, 9.038, 12.325], [9.697, 3.078, 6.861], [7.532, 2.556, 12.141], [4.953, 8.104, 12.194], [4.715, 6.502, 12.221], [2.15, 1.126, 6.33], [9.974, 0.565, 7.768], [9.91, 5.659, 6.738], [6.497, 2.114, 7.09], [3.535, 4.472, 10.337], [7.138, 0.727, 6.52], [8.536, 10.217, 11.689], [8.919, 4.444, 7.209], [8.658, 4.427, 8.828], [4.135, 9.626, 9.033], [7.351, 4.241, 9.728], [5.401, 9.188, 9.918], [1.863, 5.566, 12.74], [6.092, 4.233, 8.706], [2.425, 9.703, 12.254], [2.488, 2.455, 7.226], [8.942, 10.105, 8.586], [6.124, 3.7, 7.162], [1.508, 7.546, 6.447], [8.492, 1.073, 5.675], [7.3, 5.428, 10.827], [8.642, 0.064, 10.118], [9.664, 6.95, 10.668], [3.309, 4.565, 8.692], [6.03, 0.002, 5.574], [0.724, 1.404, 5.597], [4.227, 3.038, 10.773], [3.683, 2.333, 22.443], [5.433, 3.45, 22.725], [0.186, 4.86, 22.243], [5.426, 4.821, 24.194], [1.98, 3.689, 20.56], [7.216, -0.13, 19.98], [7.139, 5.207, 20.25], [7.186, 0.867, 23.834], [7.183, -0.39, 22.252], [1.792, 2.689, 16.749], [1.932, 10.071, 24.206], [5.415, 2.555, 18.772], [7.18, 7.584, 22.435], [5.476, 9.003, 20.492], [1.96, 8.97, 20.577], [0.14, 8.914, 18.648], [1.948, 7.626, 18.826], [3.707, -0.128, 20.009], [0.202, 5.011, 20.15], [2.148, 2.578, 18.665], [3.671, 4.861, 22.243], [8.788, 2.708, 18.749], [8.936, 3.449, 22.727], [8.929, 4.824, 24.194], [3.793, 1.292, 18.465], [5.411, 3.724, 20.579], [8.938, 10.071, 24.204], [5.433, 10.072, 24.207], [5.43, 8.702, 22.734], [3.668, 5.133, 20.156], [3.68, -0.391, 22.25], [5.667, 3.024, 16.718], [0.185, 2.334, 22.445], [3.676, 6.112, 23.828], [1.933, 3.451, 22.731], [0.184, -0.324, 20.19], [0.184, -0.389, 22.246], [0.179, 7.585, 22.438], [5.437, 2.014, 24.254], [1.925, 7.264, 24.258], [8.894, 3.686, 20.577], [1.336, 4.605, 13.893], [5.522, 0.992, 20.216], [3.684, 0.864, 23.834], [7.185, 1.343, 18.304], [0.192, 3.522, 18.694], [3.68, 6.493, 18.545], [1.936, 2.014, 24.261], [5.431, 7.261, 24.256], [8.969, 6.214, 20.414], [7.139, 3.918, 18.719], [7.178, 6.114, 23.823], [3.743, 3.845, 18.602], [7.176, 4.86, 22.239], [5.358, 7.67, 18.848], [8.931, 8.702, 22.73], [0.185, 0.863, 23.834], [9.155, 0.95, 19.785], [3.671, 9.003, 18.578], [8.985, 7.548, 18.843], [7.187, 2.335, 22.44], [8.926, 7.264, 24.255], [7.184, 9.07, 18.443], [1.893, 6.214, 20.344], [1.929, 8.702, 22.731], [3.678, 7.585, 22.444], [5.617, 7.397, 16.722], [7.157, 6.535, 18.689], [1.93, 4.822, 24.205], [8.934, 2.014, 24.261], [8.856, 8.964, 20.556], [0.179, 6.116, 23.828], [0.434, 4.641, 16.327], [1.473, 0.649, 14.381], [0.189, 9.028, 16.049], [7.181, 8.788, 16.137], [1.715, 0.904, 19.791], [5.374, 6.293, 20.41], [8.794, 3.278, 16.728], [0.118, 6.265, 18.526], [1.649, 7.556, 16.856], [3.691, 9.772, 14.62], [1.0, 2.348, 12.732], [6.939, 5.213, 16.65], [8.805, 7.387, 16.728], [3.435, 1.599, 15.426], [3.525, 7.547, 15.458], [7.266, 1.809, 15.948]]}, "run_times": ["melt and quench of 2 cells with the learned potential PET-MAD, 64 runs (160 atoms): 3,573 to 6,079 s each on 4 vCPUs (AMD EPYC, Intel Xeon).", "r²SCAN relaxation, 128 runs (160 atoms): 104 to 586 s each on 16 vCPUs (AMD EPYC, Intel Xeon).", "HSE06 single point, 4 runs (160 atoms): 405 to 635 s each on 16 vCPUs (AMD EPYC)."]}